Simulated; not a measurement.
{"formula": "NiSi", "space_group": "Pnma", "property": "relaxed structure and ground state", "method": {"name": "BEEF-vdW", "program": "VASP 6.6.1", "in_general": "The crystal is relaxed with density functional theory in VASP, a plane-wave PAW code, using BEEF-vdW, a nonlocal van der Waals functional that was trained on molecules, solids and surfaces, with spin. DFT starts from a learned potential's guess (PET-MAD or PET-OMat) where that lies near the starting structure, and from the starting structure too where the guess goes far. A few collinear magnetic orders are tried wherever a moment survives, and the relaxation keeps the starting symmetry unless such an order lowers it. All this is at 0 K, for perfectly ordered crystals, without zero-point energy, spin–orbit coupling or a Hubbard U. VASP gives the energies, forces and stresses, and our own optimiser moves the atoms and the cell, with the stress corrected for the finite cutoff."}, "values": {"volume_Å3_per_atom": 12.3, "density_g_per_cm3": 5.86, "formation_energy_eV_per_atom": -0.446, "band_gap_eV": 0.0, "magnetic_order": "none"}, "structure": {"cell": {"a": 5.189, "b": 3.364, "c": 5.638}, "sites": [["Ni", "4c", 0.0087, 0.25, 0.1877], ["Si", "4c", 0.1775, 0.25, 0.5825]], "relaxed_in": "BEEF-vdW", "starting_structure": "a measured one from the Crystallography Open Database", "before_relaxation": {"space_group": "Pnma", "cell": {"a": 5.173, "b": 3.338, "c": 5.605}, "sites": [["Ni", "4c", 0.0078, 0.25, 0.1875], ["Si", "4c", 0.1787, 0.25, 0.5825]]}}, "measured": ["Measured at an unlisted temperature: a = 5.173 Å, b = 3.338 Å and c = 5.605 Å (Lord et al., Journal of Applied Crystallography, 2015; COD 2300558). The relaxed volume is 1.7% larger. In the measured cell, the relaxed fractional coordinates put every atom within 0.01 Å of its measured place."], "notes_on_the_results": {"notes": ["Relaxed NiSi: space group Pnma, 8 atoms in the primitive cell, 12.30 Å³ per atom, 5.86 g/cm³", "Neighbours: Ni has 6 Si at 2.30 to 2.41 Å and 4 Ni (2 at 2.69 and 2 at 2.70 Å). Si has 6 Ni at 2.30 to 2.41 Å and 2 Si at 2.66 Å.", "Formation energy: −0.446 eV per atom, from ferromagnetic fcc Ni (space group Fm-3m) and Si (space group Fd-3m).", "Magnetism: no moments. No lower state came from starting with parallel spins.", "Band gap (BEEF-vdW): none, so it is a metal. Its electrons could fill whole bands, but these overlap the next by at least 1.94 eV. The density of states at the Fermi level, averaged over about 0.1 eV, is 0.28 per eV per atom."]}, "run_times": {"this_calculation": ["VASP, BEEF-vdW single point, 4 runs (8 atoms): from 40 s (54 k-points, spin-polarised, light settings) to 97 s (224 k-points, spin-polarised, light settings) on 16 vCPUs, summing to 3.9 min.", "The learned potential PET-OMat, finite-difference Hessian to precondition DFT's relaxation, 2 runs (8 atoms): 9 to 10 s each on 4 vCPUs (AMD EPYC).", "VASP, BEEF-vdW relaxation, 2 runs (8 atoms): 6.4 min (192 k-points, 8 steps) and 7.1 min (450 k-points, 7 steps) on 16 vCPUs.", "VASP, BEEF-vdW single point with band energies (8 atoms, 450 k-points, bands at 222 k-points): 1.7 min on 16 vCPUs (Intel Xeon).", "Together these used 5.1 vCPU-hours."]}}